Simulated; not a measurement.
{"title": "Co-reactant's ligand exchange, on α-cristobalite SiO₂(101) with 4.9 single silanols per nm²: first AlMe₂(OiPr) monomer binds at O–H and loses Me as CH₄; then H₂O replaces the grafted group's Me with OH, releasing CH₄; and in this step H₂O replaces the grafted group's OiPr with OH, releasing iPrOH", "sort": "co-reactant's ligand exchange", "process": "Steps of this sort occur in a co-reactant's half-cycle of atomic layer deposition. These molecules and this surface are one of many combinations that were calculated for comparison, and need not be a working process.", "equation": "O–Al(OH)(OiPr)* + H₂O → O–Al(OH)₂* + iPrOH", "notation": "A star marks what is bound to the surface. The atoms before a grafted atom count the surface's hydrogens that its ligands have taken, and it may be bonded to more. Me is methyl and OiPr is isopropoxo.", "surface": "α-cristobalite SiO₂(101) with 4.9 single silanols per nm², carrying the product of O–H* + AlMe₂(OiPr) → O–AlMe(OiPr)* + CH₄, and then of O–AlMe(OiPr)* + H₂O → O–Al(OH)(OiPr)* + CH₄. Its Al atom is bonded to one O and one OH of the face's own", "molecules": ["AlMe₂(OiPr), isopropoxodimethylaluminium (DMAI)", "H₂O, water", "iPrOH, isopropanol"], "method": {"slab": "The slab was cut from the bulk crystal, with two sheets of tetrahedra. Its lowest layers are held at the bulk's places, and their cut bonds are capped with H. Its top was annealed with the learned potential PET-MAD-S 1.6, and r²SCAN+rVV10 then chose among several forms. The cell has r²SCAN+rVV10's own lattice constants. For this record DFT relaxed all but the 40 held atoms of the slab's 125 (AlSi₃₂C₃H₂₃O₆₆), in a periodic cell of 12.86 by 12.86 Å at 99° (1.63 nm²) that is 25 Å high. Any DFT that went into making the slab beforehand, as for its lattice constants, was done in our DFT code, another plane-wave PAW code.", "dft": "Plane-wave PAW DFT in VASP 6.6.1, with a cutoff of 500 eV, the Γ point alone, Gaussian smearing of 0.01 eV and a dipole correction. Each gas is one molecule in a box, at the same cutoff. The PAW datasets are VASP's Al, C_GW_new, H_GW, O_GW_new and Si, whose projectors are applied in real space on slabs. Structures were converged on r²SCAN+rVV10's own forces, to 0.03 eV/Å unless a doubt says otherwise, by our optimiser, in which a learned potential only chooses the next point. Each energy is then a single point from a fresh start, with its total moment held at a whole number. Where a closed shell on a slab had orbitals that polarise easily, or a narrow gap, a start with opposed moments was tried too, and a triplet if that won, if the gap was narrow or, in r²SCAN+rVV10, if one atom had filled and empty levels close together. A molecule with a small gap was tried at other total moments. Other methods began from r²SCAN+rVV10's moments, and on a slab kept an open shell's total. The lowest state is given, and that search can miss a lower one. The values in HSE06-D3(BJ), rev-vdW-DF2 and RPBE are such single points on r²SCAN+rVV10's structures, and not those methods' own minima or saddles. RPBE has no dispersion term, so can put a state that dispersion binds, as it does a large adsorbed molecule, far too high. Short launches in RPBE start each run, seed its spins, and print the charges of r²SCAN+rVV10's orbitals, which they then hold still. Their energies and forces, of which VASP can warn, aren't used.", "search": "Paths were searched with the potential PET-MAD (PET-MAD-S 1.6, learned from r²SCAN without spin), with D3(BJ) added. From 3 choices of reacting atoms it relaxed 224 poses with the bonds half made, tried to climb from 32 of them to saddles, and drove the bonds from 20 other starts, and found 40 paths, repeats included. The choices were of these sorts: at the grafted Al, with the molecule's hydrogen going straight to the OiPr; at the grafted Al, with the molecule's proton passed on by an OH bonded to one Si; at the grafted Al, with the molecule's proton passed on by an OH bonded to one Al and one Si. A second learned potential made 149 further searches for saddles and relaxed 200 poses of the adsorbed gas. The path that is given began as the second potential's proposal. 7 of the lowest paths were then tried in DFT. The record gives one that runs downhill from the gas if there is one, and otherwise the lowest, preferring those without side reactions. Each saddle has a negative curvature in DFT, and was followed down on both sides. A lower path, or another reaction altogether, may exist. Any barrier between the gas and the path's start wasn't searched for in DFT.", "clusters": "A value “on a cluster” is the slab's in HSE06-D3(BJ), plus the named method's less HSE06-D3(BJ)'s on C3H15AlO5Si, which is cut from each structure around the reacting atoms, with H on its 4 cut bonds. A gas is its own cluster. Those runs are PySCF's, all-electron and scalar-relativistic (X2C), with density fitting and no counterpoise correction. The functionals are in x2c-TZVPPall with added diffuse functions, and the VV10 and rVV10 terms are evaluated on densities that were converged without them. CCSD(T) is on restricted Hartree–Fock orbitals in x2c-TZVPPall, with a frozen core, and without the empty natural orbitals that MP2 and HSE06 hardly fill. MP2 adds those orbitals and the step to x2c-QZVPPall with diffuse functions, without extrapolating. Whatever the cluster leaves out, such as most of a molecule's binding by dispersion, stays the hybrid's. As a test of the cut, the change from r²SCAN+rVV10 to HSE06-D3(BJ) in the barrier differs by 0.04 eV between cluster and slab, or 13% of that value. In six other cases, ωB97M-V's values on a cluster lay a mean 0.07 eV (6%) from its values on the whole slab in our DFT code, mostly binding more, and 0.19 eV (25%) for one adsorption.", "zero_point_terms": "They are harmonic, from the vibrations of 13 atoms at and around the reacting bonds, with all the others held. Each is for r²SCAN+rVV10's own states, and needn't suit a method whose value is between others. None is given for a value whose free molecule isn't wholly among those atoms. DFT's are from central differences of 0.03 Å, which soften the turning of an X–H, so that a free H₂'s or HF's reads up to about 200i cm⁻¹. "}, "known_errors": ["This sort of step missed our check against measurements. Against 4 measured apparent activation energies, of silanes with silica's OH and of water with Al–CH₃, with zero-point terms added, r²SCAN+rVV10 was off by 0.27 eV on average (31% of their mean size), and too low in 2. On the same structures the error was 0.26 eV (30%) in HSE06-D3(BJ), 0.28 eV (33%) in rev-vdW-DF2, 0.48 eV (56%) in RPBE. Of 5 differences over 0.3 eV between those cases, r²SCAN+rVV10 had the right sign in 3, and was off by 0.45 eV (55%) on average. One reference was measured in supercritical CO₂, and one is our slope through two measured rates. No barrier of a metal precursor, or on a nitride, was checked. As a rough test of energies, one molecule's ligand exchanges in r²SCAN+rVV10 released this share of a whole cycle's measured heat, which includes the film's condensation: 72% for Al₂O₃. These checks, and any counts of repeated searches, are from calculations in our DFT code, another code. On our DFT code's structures for 81 cases, VASP's barriers and energies differed from that code's by a mean 0.016 eV in r²SCAN+rVV10 (1.4% of their mean size), by 0.009 eV or less in HSE06-D3(BJ) and RPBE (under 1%), and by 0.031 eV in rev-vdW-DF2 (3%). In the 38 quickest of 64 cases that were repeated whole, r²SCAN+rVV10's values differed by a median 0.013 eV (1%). But three of those searches ended with another path or site, and had values up to fourfold, or 1.5 eV, apart.", "In 97 random steps of this kind, searched with one potential, a second search with twice the tries found a path more than 0.1 eV lower, or one with no barrier, in 16, where barriers averaged 0.9 eV. Three slower ones hadn't ended, and neither search can find a mechanism that wasn't among its routes.", "In our DFT code, a finer k-mesh moved barriers and reaction energies by under 0.01 eV on average (under 1%), and by 0.17 eV at most.", "Energies are electronic ones, extrapolated to no smearing, with no zero-point, thermal or entropy terms and no spin–orbit coupling. They hold for this slab and coverage, and the slab's size wasn't varied for this case."], "reacting_bonds": {"site_and_mechanism": "at the grafted Al, with the molecule's proton passed on by an OH bonded to one Al and one Si", "bonds_to_form": ["Al111–O126", "H127–O104", "H124–O115"], "bonds_to_break": ["O126–H127", "O104–H124"], "bonds_free_to_break_or_stay": ["Al111–O115"]}, "outcome": "One saddle was found on the path. The path's largest rise is from the adsorbed complex to the products apart.", "values": [{"quantity": "barrier", "definition": "The energy of the saddle less that of the adsorbed complex. The path itself starts 0.16 eV above the latter, and no barrier between those two was calculated.", "eV": {"r²SCAN+rVV10": 0.32, "CCSD(T) on a cluster": 0.42, "HSE06-D3(BJ)": 0.35, "rev-vdW-DF2": 0.32, "RPBE": 0.25, "ωB97M-V on a cluster": 0.42}, "agreement": "The slab's 3 methods with dispersion span 0.03 eV, or 9% of r²SCAN+rVV10's value.", "zero_point_term_to_add_eV": {"r²SCAN+rVV10": -0.12}}, {"quantity": "saddle's energy from the gas", "definition": "The energy of the saddle less that of the reactants apart. It's negative where the saddle lies below the gas's level.", "eV": {"r²SCAN+rVV10": -0.73, "CCSD(T) on a cluster": -0.46, "HSE06-D3(BJ)": -0.62, "rev-vdW-DF2": -0.66, "RPBE": -0.35, "ωB97M-V on a cluster": -0.49}, "agreement": "The slab's 3 methods with dispersion agree on the sign, and span 0.11 eV, or 15% of r²SCAN+rVV10's value. RPBE, without dispersion, has the same sign as r²SCAN+rVV10.", "zero_point_term_to_add_eV": {"r²SCAN+rVV10": -0.03}}, {"quantity": "reverse barrier", "definition": "The energy of the saddle less that of the path's end.", "eV": {"r²SCAN+rVV10": 0.12, "CCSD(T) on a cluster": 0.23, "HSE06-D3(BJ)": 0.14, "rev-vdW-DF2": 0.09, "RPBE": 0.17, "ωB97M-V on a cluster": 0.23}, "agreement": "The slab's 3 methods with dispersion span 0.05 eV, or 42% of r²SCAN+rVV10's value.", "zero_point_term_to_add_eV": {"r²SCAN+rVV10": -0.13}}, {"quantity": "largest rise", "definition": "Each method's own largest rise from one state to a later one, between the reactants and the products, among the states that it calculated. In r²SCAN+rVV10 it's from the adsorbed complex to the products apart.", "eV": {"r²SCAN+rVV10": 1.22, "CCSD(T) on a cluster": 1.08, "HSE06-D3(BJ)": 1.15, "rev-vdW-DF2": 1.14, "RPBE": 0.41, "ωB97M-V on a cluster": 1.09}, "agreement": "The slab's 3 methods with dispersion span 0.08 eV, or 7% of r²SCAN+rVV10's value."}, {"quantity": "adsorption energy", "definition": "The energy of the adsorbed complex less that of the reactants apart. It's negative where the gas binds, before it reacts. Only places near the reacting sites were searched.", "eV": {"r²SCAN+rVV10": -1.05, "CCSD(T) on a cluster": -0.88, "HSE06-D3(BJ)": -0.97, "rev-vdW-DF2": -0.98, "RPBE": -0.6, "ωB97M-V on a cluster": -0.91}, "agreement": "The slab's 3 methods with dispersion agree on the sign, and span 0.08 eV, or 8% of r²SCAN+rVV10's value. RPBE, without dispersion, has the same sign as r²SCAN+rVV10.", "zero_point_term_to_add_eV": {"r²SCAN+rVV10": 0.09}}, {"quantity": "reaction energy", "definition": "The energy of the products apart less that of the reactants apart. It's negative where the step releases energy. The surface after was relaxed from this path's end, and may not be in its lowest form.", "eV": {"r²SCAN+rVV10": 0.17, "CCSD(T) on a cluster": 0.19, "HSE06-D3(BJ)": 0.18, "rev-vdW-DF2": 0.16, "RPBE": -0.19, "ωB97M-V on a cluster": 0.18}, "agreement": "The slab's 3 methods with dispersion agree on the sign, and span 0.02 eV, or 12% of r²SCAN+rVV10's value. RPBE, without dispersion, has the opposite sign to r²SCAN+rVV10."}, {"quantity": "reaction energy before anything leaves", "definition": "The energy of the path's end less that of the reactants apart.", "eV": {"r²SCAN+rVV10": -0.85, "CCSD(T) on a cluster": -0.69, "HSE06-D3(BJ)": -0.76, "rev-vdW-DF2": -0.76, "RPBE": -0.52, "ωB97M-V on a cluster": -0.72}, "agreement": "The slab's 3 methods with dispersion agree on the sign, and span 0.09 eV, or 11% of r²SCAN+rVV10's value. RPBE, without dispersion, has the same sign as r²SCAN+rVV10.", "zero_point_term_to_add_eV": {"r²SCAN+rVV10": 0.1}}, {"quantity": "desorption energy of what leaves", "definition": "The energy of the products apart less that of the path's end. It includes the surface's relaxation afterwards, and no barrier to it was searched for.", "eV": {"r²SCAN+rVV10": 1.02, "CCSD(T) on a cluster": 0.88, "HSE06-D3(BJ)": 0.95, "rev-vdW-DF2": 0.92, "RPBE": 0.33, "ωB97M-V on a cluster": 0.89}, "agreement": "The slab's 3 methods with dispersion agree on the sign, and span 0.10 eV, or 10% of r²SCAN+rVV10's value. RPBE, without dispersion, has the same sign as r²SCAN+rVV10."}], "rate_constants": {"about": "log₁₀ of rates in s⁻¹ over one saddle at one site, by harmonic transition-state theory. Each takes its method's energies, and r²SCAN+rVV10's quantum vibrations of the atoms that the zero-point terms cover, with those under 50 cm⁻¹ raised to that. The spread is that of the methods with dispersion. It isn't the whole error, since tunnelling, other paths, anharmonic motion and the other atoms' entropy are left out. None is given where a barrier is too low for the theory, or from a molecule that the method binds by under 3kT. They haven't been checked against measurements, and aren't rates of growth or etching.", "tables": [{"of": "From the adsorbed complex over the saddle. The molecule can desorb instead, so this doesn't rank gases by how readily they react. The products lie above this saddle, so the whole step can be far slower.", "rates": [{"celsius": 100, "log10_per_second": {"r²SCAN+rVV10": 10.0, "CCSD(T) on a cluster": 8.6, "HSE06-D3(BJ)": 9.6, "rev-vdW-DF2": 10.0, "RPBE": 10.9, "ωB97M-V on a cluster": 8.6}, "spread_in_decades": 1.4}, {"celsius": 200, "log10_per_second": {"r²SCAN+rVV10": 10.6, "CCSD(T) on a cluster": 9.5, "HSE06-D3(BJ)": 10.3, "rev-vdW-DF2": 10.6, "RPBE": 11.3, "ωB97M-V on a cluster": 9.5}, "spread_in_decades": 1.1}, {"celsius": 300, "log10_per_second": {"r²SCAN+rVV10": 10.9, "CCSD(T) on a cluster": 10.0, "HSE06-D3(BJ)": 10.7, "rev-vdW-DF2": 10.9, "RPBE": 11.5, "ωB97M-V on a cluster": 10.1}, "spread_in_decades": 0.9}, {"celsius": 400, "log10_per_second": {"r²SCAN+rVV10": 11.2, "CCSD(T) on a cluster": 10.5, "HSE06-D3(BJ)": 11.0, "rev-vdW-DF2": 11.2, "RPBE": 11.7, "ωB97M-V on a cluster": 10.5}, "spread_in_decades": 0.7}]}, {"of": "Backwards from the path's end over the saddle. The molecule can desorb instead, so this doesn't rank gases by how readily they react.", "rates": [{"celsius": 100, "log10_per_second": {"r²SCAN+rVV10": null, "CCSD(T) on a cluster": 11.4, "HSE06-D3(BJ)": null, "rev-vdW-DF2": null, "RPBE": null, "ωB97M-V on a cluster": 11.3}}, {"celsius": 200, "log10_per_second": {"r²SCAN+rVV10": null, "CCSD(T) on a cluster": 11.6, "HSE06-D3(BJ)": null, "rev-vdW-DF2": null, "RPBE": null, "ωB97M-V on a cluster": 11.6}}, {"celsius": 300, "log10_per_second": {"r²SCAN+rVV10": null, "CCSD(T) on a cluster": 11.8, "HSE06-D3(BJ)": null, "rev-vdW-DF2": null, "RPBE": null, "ωB97M-V on a cluster": 11.8}}, {"celsius": 400, "log10_per_second": {"r²SCAN+rVV10": null, "CCSD(T) on a cluster": 12.0, "HSE06-D3(BJ)": null, "rev-vdW-DF2": null, "RPBE": null, "ωB97M-V on a cluster": 12.0}}]}]}, "notes": ["A separate search over sites and conformers found no product of this equation alone that lies more than 0.05 eV below this path's.", "This hydroxide can react further. The reaction energy leaves that out.", "HSE06-D3(BJ)'s exact exchange is on VASP's coarser grid (PRECFOCK = Fast). "], "states": {"about": "All of these are r²SCAN+rVV10's, unless a key names another method. An atom's number is its place in the cell, and a bonded neighbour is any atom within about 1.3 times the sum of the covalent radii, which at a saddle can be a mere contact. Energies count from the surface before the step, with any arriving gas far away. An imaginary wavenumber is from DFT's curvature along a direction that the optimiser's model gave, so its size is roughly a lower limit. Stiff vibrations are the harmonic ones above 1300 cm⁻¹, of the atoms around the reacting bonds alone. A slab's gap and edges are those of the whole thin slab at its k-points, surface states and underside included, so they aren't the material's own. Where a molecule has no bound empty level, its LUMO is a state of its box. The dipole is the whole cell's, and is positive where its positive end is on top. Bader's charges are from VASP's smooth valence density, in basins that critic2 found, and in tests lay up to 0.23 e from those of our DFT code (about 6% of Si's, and 10% of H's). ", "in_order": [{"state": "the surface before the step", "is": "a minimum", "lengths_Å": {"H124–O115": 3.65, "O104–H124": 0.98, "Al111–O115": 1.73}, "stiff_vibrations_per_cm": [1303, 1363, 2954, 3613, 3898], "bonded_neighbours_Å": {"O104": "H124 0.98, Si81 1.69, Al111 1.92", "Al111": "O123 1.72, O98 1.72, O115 1.73, O104 1.92", "O115": "C113 1.43, Al111 1.73", "H124": "O104 0.98"}, "bader_charges_e": {"O104": -1.52, "Al111": 2.48, "O115": -1.36, "H124": 0.7}, "gap_eV": {"r²SCAN+rVV10": 5.51, "HSE06-D3(BJ)": 6.49}, "band_edges_from_the_vacuum_eV": {"r²SCAN+rVV10": {"highest_filled": -6.87, "lowest_empty": -1.35}, "HSE06-D3(BJ)": {"highest_filled": -7.7, "lowest_empty": -1.21}}, "dipole_e_Å": 0.15}, {"state": "the arriving gas", "is": "a molecule of H₂O", "lengths_Å": {"O126–H127": 0.96}, "stiff_vibrations_per_cm": [1629, 3778, 3882], "bonded_neighbours_Å": {"O126": "H127 0.96, H128 0.96", "H127": "O126 0.96"}, "bader_charges_e": {"O126": -1.25, "H127": 0.62}, "homo_lumo_gap_eV": {"r²SCAN+rVV10": 7.19, "HSE06-D3(BJ)": 7.95}}, {"state": "the adsorbed complex", "is": "a minimum off the path, the lowest that was found with the gas whole, which may lie at another site", "energy_eV": -1.05, "lengths_Å": {"O126–H127": 0.97, "O126–H124": 1.4, "H128–O123": 2.04}, "stiff_vibrations_per_cm": [1361, 1543, 1610, 1903, 2938, 3578, 3643, 3862], "bonded_neighbours_Å": {"O123": "H125 0.96, Al111 1.75", "H124": "O104 1.08", "O126": "H127 0.97, H128 0.97", "H127": "O126 0.97", "H128": "O126 0.97"}, "bader_charges_e": {"O123": -1.48, "H124": 0.68, "O126": -1.29, "H127": 0.68, "H128": 0.68, "sum over the atoms from the gas": 0.07}, "gap_eV": {"r²SCAN+rVV10": 5.43, "HSE06-D3(BJ)": 6.4}, "dipole_e_Å": 0.2}, {"state": "the path's start", "is": "a minimum", "energy_eV": -0.89, "lengths_Å": {"Al111–O126": 1.87, "H127–O104": 1.58, "H124–O115": 1.64, "O126–H127": 1.01, "O104–H124": 1.01, "Al111–O115": 1.77}, "other_bonds_since_the_reactants": "O104–Al111 parted"}, {"state": "the saddle", "is": "a saddle", "energy_eV": -0.73, "lengths_Å": {"Al111–O126": 1.81, "H127–O104": 1.28, "H124–O115": 1.14, "O126–H127": 1.14, "O104–H124": 1.3, "Al111–O115": 1.84}, "angles_deg": {"H127–O126–Al111": 105, "O115–Al111–O126": 95, "O126–H127–O104": 161, "H124–O104–H127": 85, "O104–H124–O115": 163, "Al111–O115–H124": 102}, "imaginary_wavenumber_per_cm": 584, "bonded_neighbours_Å": {"O104": "Si81 1.61", "Al111": "O123 1.70, O98 1.71, O126 1.81, O115 1.84", "O115": "H124 1.14, C113 1.47, Al111 1.84", "H124": "O115 1.14", "O126": "H128 0.97, H127 1.14, Al111 1.81", "H127": "O126 1.14"}, "bader_charges_e": {"O104": -1.48, "Al111": 2.48, "O115": -1.31, "H124": 0.65, "O126": -1.45, "H127": 0.67}, "gap_eV": {"r²SCAN+rVV10": 6.18, "HSE06-D3(BJ)": 7.25}, "dipole_e_Å": 0.25, "other_bonds_since_the_reactants": "O104–Al111 parted"}, {"state": "the path's end", "is": "a minimum", "energy_eV": -0.85, "lengths_Å": {"Al111–O126": 1.74, "H127–O104": 1.02, "H124–O115": 1.01, "O126–H127": 1.53, "O104–H124": 1.64, "Al111–O115": 1.89}, "stiff_vibrations_per_cm": [1301, 1336, 1478, 2638, 2975, 3081, 3772, 3916], "bonded_neighbours_Å": {"O104": "H127 1.02, Si81 1.62", "Al111": "O123 1.70, O98 1.72, O126 1.74, O115 1.89", "O115": "H124 1.01, C113 1.49, Al111 1.89", "H124": "O115 1.01", "O126": "H128 0.96, Al111 1.74", "H127": "O104 1.02"}, "bader_charges_e": {"O104": -1.51, "Al111": 2.48, "O115": -1.32, "H124": 0.69, "O126": -1.48, "H127": 0.7}, "gap_eV": {"r²SCAN+rVV10": 6.0, "HSE06-D3(BJ)": 7.07}, "dipole_e_Å": 0.27, "other_bonds_since_the_reactants": "O104–Al111 parted"}, {"state": "the surface after the step", "is": "a minimum", "lengths_Å": {"Al111–O126": 1.7, "H127–O104": 0.97, "O126–H127": 2.47}, "stiff_vibrations_per_cm": [3668, 3874, 3920], "bonded_neighbours_Å": {"O104": "H127 0.97, Si81 1.69, Al111 1.93", "Al111": "O126 1.70, O98 1.72, O123 1.73, O104 1.93", "O126": "H128 0.95, Al111 1.70", "H127": "O104 0.97"}, "bader_charges_e": {"O104": -1.53, "Al111": 2.48, "O126": -1.5, "H127": 0.71}, "gap_eV": {"r²SCAN+rVV10": 5.92, "HSE06-D3(BJ)": 7.02}, "band_edges_from_the_vacuum_eV": {"r²SCAN+rVV10": {"highest_filled": -7.43, "lowest_empty": -1.52}, "HSE06-D3(BJ)": {"highest_filled": -8.38, "lowest_empty": -1.35}}, "dipole_e_Å": 0.03}, {"state": "the leaving gas", "is": "a molecule of C₃H₈O", "lengths_Å": {"H124–O115": 0.96}, "stiff_vibrations_per_cm": [1334, 1385, 2952, 3783], "bonded_neighbours_Å": {"O115": "H124 0.96, C113 1.43", "H124": "O115 0.96"}, "bader_charges_e": {"O115": -1.18, "H124": 0.61}, "homo_lumo_gap_eV": {"r²SCAN+rVV10": 6.25, "HSE06-D3(BJ)": 6.87}}]}, "structures": {"about": "Positions in Å of the reacting groups and the atoms that hold them, with the vacuum along +z. The slab is periodic in its plane, so two bonded atoms may be printed a cell apart. The minima and saddles are r²SCAN+rVV10's.", "the path's start": "Si81 5.12 12.37 12.80; O98 1.17 11.13 13.86; O104 4.88 11.84 14.33; Al111 1.90 11.16 15.41; C112 3.78 14.67 16.45; C113 3.02 13.40 16.77; C114 3.79 12.48 17.71; O115 2.73 12.72 15.53; H116 3.99 15.23 17.37; H117 3.21 15.31 15.78; H118 4.74 14.43 15.98; H119 2.06 13.65 17.24; H120 3.22 11.57 17.93; H121 4.75 12.20 17.25; H122 4.00 12.99 18.65; O123 1.04 10.69 16.79; H124 4.15 12.37 14.79; O126 3.39 10.03 15.28; H127 4.15 10.54 14.85; H128 3.43 9.14 14.90", "the saddle": "Si81 5.12 12.36 12.83; O98 1.22 11.14 13.88; O104 4.88 11.85 14.34; Al111 2.05 11.07 15.38; C112 3.94 14.69 16.32; C113 3.22 13.41 16.71; C114 4.02 12.54 17.65; O115 2.92 12.68 15.47; H116 4.15 15.29 17.21; H117 3.34 15.29 15.64; H118 4.89 14.45 15.84; H119 2.24 13.64 17.15; H120 3.47 11.63 17.91; H121 4.98 12.26 17.19; H122 4.24 13.08 18.57; O123 1.20 10.80 16.82; H124 3.90 12.46 14.93; O126 3.55 10.07 15.20; H127 4.31 10.78 14.73; H128 3.68 9.19 14.81", "the path's end": "Si81 5.12 12.34 12.82; O98 1.20 11.17 13.86; O104 4.99 11.85 14.36; Al111 1.99 11.03 15.38; C112 3.70 14.72 16.55; C113 3.05 13.39 16.84; C114 3.87 12.49 17.74; O115 2.83 12.71 15.53; H116 3.84 15.28 17.48; H117 3.09 15.33 15.87; H118 4.69 14.58 16.09; H119 2.04 13.51 17.23; H120 3.36 11.55 17.93; H121 4.85 12.29 17.29; H122 4.04 12.99 18.70; O123 1.05 10.95 16.80; H124 3.72 12.62 15.07; O126 3.46 10.09 15.28; H127 4.50 11.00 14.64; H128 3.58 9.21 14.91"}, "run_times": ["search for the lowest product with the learned potential PET-MAD and D3(BJ), 3 runs (128 to 132 atoms): 595 to 1,055 s each on 16 vCPUs (AMD EPYC).", "first guesses at the step's saddles with the learned potential PET-MAD and D3(BJ), 3 runs (128 to 132 atoms): 312 to 555 s each on 16 vCPUs (AMD EPYC, Intel Xeon).", "relaxations with a learned potential, and not DFT, 4 runs (116 to 128 atoms): 32 to 62 s each on one shared H100.", "checks of the proposed structures with the learned potential PET-MAD and D3(BJ), 4 runs (128 to 132 atoms): 47 to 446 s each on 8 vCPUs (AMD EPYC, Intel Xeon).", "search for the step's paths with the learned potential PET-MAD and D3(BJ) (128 atoms): 5,067 s on 16 vCPUs (AMD EPYC).", "searches for saddles and their ends with a learned potential, and not DFT, 3 runs (128 atoms): 31 to 333 s each on one shared H100.", "single points of a molecule or a capped cluster in HSE06-D3(BJ), ωB97M-V, r²SCAN+rVV10, in a triple-zeta basis, in PySCF, 7 runs (3 to 25 atoms): 15 to 209 s each on 8 vCPUs (AMD EPYC).", "CCSD(T) of a molecule or a capped cluster in a triple-zeta basis, with MP2 in a quadruple-zeta one, in PySCF, 4 runs (22 to 25 atoms): 714 to 1,833 s each on 16 vCPUs (AMD EPYC, Intel Xeon).", "CCSD(T) of a molecule or a capped cluster in a triple-zeta basis, with MP2 in a quadruple-zeta one, in PySCF, 3 runs (3 to 13 atoms): 9 to 243 s each on 8 vCPUs (AMD EPYC)."]}